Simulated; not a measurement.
{"subject": "Diffusion of Sn in place of Si, with one Si vacancy, along the (011) twin boundary of NiSi (MnP type)", "series": ["Vacancies, alone or with a guest, diffusing along the (011) twin boundary of NiSi (MnP type), in which the moving element changes", "Diffusion of Sn in place of Si, with one Si vacancy, along grain boundaries of NiSi (MnP type), in which the boundary changes"], "method": "Plane-wave PAW r²SCAN, at a cutoff of 480 eV, with no spin–orbit coupling, zero-point energy, tunnelling or entropy. The periodic cell has 160 sites and one defect, 8.3 Å from its images. Its size is fixed, as are the atoms at its second boundary, 14.4 Å away. The perfect crystal's cell has 96 sites, and meshes that are about as dense. A learned potential proposed the defect's forms and the hops between them, some of several atoms at once, within about 4.5 Å of the boundary. An optimiser of ours then relaxed on r²SCAN's forces the forms that might be lowest, and the forms and saddles of the lowest routes, aiming at 0.03 eV/Å, on 6 k-points and with a Gaussian smearing of 0.25 eV. Those runs had no spin. It passed by those of the host's hops that the potential, corrected by the case's DFT results, put about 0.3 eV or more under their route's top. Hops in which atoms pass from site to site in a ring round the cell, or that take an antisite about half its width from the rest of the defect, were left out. Each relaxed hop was traced from end to end, in steps that move no atom by more than about 1 Å, so a short one may have no points but its ends and its top. No frequencies were calculated. Each energy is a single point on 31 k-points, with a search for lower electronic states, extrapolated from a smearing of 0.15 eV. There the program solves a few k-points and interpolates to the rest, and the search's trials take a coarser mesh. The other methods are such single points on r²SCAN's deciding structures, on 31 k-points, scaled to their own volume of NiSi: PBEsol (360 eV, lengths × 0.9978) and RPBE (360 eV, lengths × 1.0162). Lengths, charges and moments are r²SCAN's. A route is a chain of hops that carries Sn on without end, at least partly along the named direction, and its migration barrier is its highest point over that defect's lowest form. A guest and its vacancy or extra atom travel together, within about half the cell's width, so routes on which they part are left out. Of the host's atoms only Si was sent from site to site, so forms and routes with antisites weren't sought, though any that turned up count. They could raise or lower the barrier. Each migration barrier counts from the lowest state in its own cell, so where the boundary binds the mover it can have a higher one than the crystal and still carry more.", "known_errors": "In random cases without a gap, a second search, twice as hard and on another potential, changed the easiest direction's value by 0.03 eV on average (2% of the mean value), and by over 0.1 eV in 4 of 32, and the other direction's by 0.02 eV on average (1% of the mean value), and by over 0.1 eV in 3 of 32. In tests, mostly of metals' grain boundaries, a new search in a cell of about twice the area changed the easiest direction's value by 0.15 eV on average (8% of the mean value), and by over 0.1 eV in 7 of 12, and the other direction's by 0.13 eV on average (6% of the mean value), and by over 0.1 eV in 3 of 11. One ordered boundary or interface at 0 K isn't a real one, which is more disordered and has many routes. ", "lab_check": "Too few measurements could be compared to pass or fail our migration barriers in conducting compounds. The mean error of r²SCAN was 1.56 eV for 3 loosely measured activation energies of guests in films of TiN (205% of their size, with all of ours too high). Such measurements disagree widely, and a film may have open gaps between its grains.", "clean_boundary": {"method": "r²SCAN", "crystal": "MnP type", "disorientation_deg": 62.13, "energy_J_m2": 0.279, "excess_volume_A": 0.04, "work_of_separation_J_m2": 3.16, "roomiest_hole_radius_A": 1.95, "roomiest_hole_radius_in_the_bulk_A": 1.93, "repeat_in_coincidence_cells": 1, "found_by": "A search of 854 trials on interatomic potentials, ranked by the learned PET-MAD, varied the grains' slide, the boundary's number of atoms and its repeat, at the crystal's composition. r²SCAN relaxed the lowest candidates, and this is the lowest of those that ended soundly, or the simplest that ties with it."}, "in_the_perfect_crystal": [{"defect": "Sn in place of Si, with one Si vacancy", "searched": {"PET-MAD": {"starts": 53, "forms": 25, "paths": 135}, "r²SCAN": {"forms": 5, "paths": 4, "further_tops_looked_at": 4}}, "forms": [{"form": "A", "Sn": {"neighbours_A": {"Ni": [2.4, 2.46, 2.48, 2.51, 2.52, 2.65], "Si": [2.7]}, "next_atom_beyond_those_A": 3.0, "Voronoi_volume_A3": 15.4, "from_the_nearest_Si_site_A": 0.22, "Bader_charge_e": 0.6}, "emptiest_Si_site_before_it_was_emptied": {"neighbours_A": {"Ni": [2.26, 2.31, 2.31, 2.36, 2.39, 2.39], "Si": [2.65, 2.65]}, "next_atom_beyond_those_A": 3.16, "Voronoi_volume_A3": 12.3}, "nearest_atom_to_that_site_now_A": 2.27, "Sn_to_that_A": 2.43, "over_the_lowest_form_eV": {"r²SCAN": 0.0}}, {"form": "B", "Sn": {"neighbours_A": {"Ni": [2.46, 2.46, 2.47, 2.49, 2.51, 2.55], "Si": [2.77, 2.79]}, "next_atom_beyond_those_A": 3.07, "Voronoi_volume_A3": 14.2, "from_the_nearest_Si_site_A": 0.14, "Bader_charge_e": 0.62}, "emptiest_Si_site_before_it_was_emptied": {"neighbours_A": {"Ni": [2.26, 2.31, 2.31, 2.36, 2.39, 2.39], "Si": [2.65, 2.65]}, "next_atom_beyond_those_A": 3.16, "Voronoi_volume_A3": 12.3}, "nearest_atom_to_that_site_now_A": 2.15, "Sn_to_that_A": 4.54, "over_the_lowest_form_eV": {"r²SCAN": 0.27}}], "main_hops": [{"hop": 1, "between_forms": ["A", "A"], "atoms_that_move_A": [["Sn", 2.22]], "Sn_at_the_top": {"neighbours_A": {"Ni": [2.31, 2.31]}, "next_atom_beyond_those_A": 2.77, "Voronoi_volume_A3": 16.1, "Bader_charge_e": 0.58}, "top_over_its_two_ends_eV": {"r²SCAN": [0.59, 0.59]}, "top_over_the_lowest_form_eV": {"r²SCAN": 0.59}}, {"hop": 2, "between_forms": ["A", "B"], "atoms_that_move_A": [["Si", 3.3]], "Si_at_the_top": {"neighbours_A": {"Ni": [2.15, 2.17, 2.17, 2.31], "Si": [2.32, 2.5]}, "next_atom_beyond_those_A": 2.86, "Voronoi_volume_A3": 12.8, "Bader_charge_e": 0.47}, "top_over_its_two_ends_eV": {"r²SCAN": [1.47, 1.2]}, "top_over_the_lowest_form_eV": {"r²SCAN": 1.47}}], "lowest_route_in_any_direction": {"hops_in_a_repeat": 14, "repeat_A": 3.35, "highest_hop": 2, "migration_barrier_eV": {"r²SCAN": 1.47, "PBEsol": 1.53, "RPBE": 1.35}}}], "at_the_boundary": [{"defect": "Sn in place of Si, with one Si vacancy", "searched": {"PET-MAD": {"starts": 89, "forms": 129, "paths": 1205}, "r²SCAN": {"forms": 24, "paths": 19, "further_tops_looked_at": 54}}, "forms": [{"form": "A", "Sn": {"height_A": 1.1, "neighbours_A": {"Ni": [2.43, 2.47, 2.52, 2.53, 2.54, 2.56], "Si": [2.71]}, "next_atom_beyond_those_A": 3.07, "Voronoi_volume_A3": 15.5, "from_the_nearest_Si_site_A": 0.23, "Bader_charge_e": 0.58}, "emptiest_Si_site_before_it_was_emptied": {"height_A": 1.96, "neighbours_A": {"Ni": [2.22, 2.24, 2.3, 2.34, 2.38, 2.52], "Si": [2.61, 2.69]}, "next_atom_beyond_those_A": 3.15, "Voronoi_volume_A3": 12.2}, "nearest_atom_to_that_site_now_A": 2.2, "Sn_to_that_A": 2.41, "over_the_lowest_form_eV": {"r²SCAN": 0.0}}, {"form": "B", "Sn": {"height_A": 3.73, "neighbours_A": {"Ni": [2.39, 2.45, 2.46, 2.51, 2.53, 2.61], "Si": [2.73]}, "next_atom_beyond_those_A": 3.02, "Voronoi_volume_A3": 15.1, "from_the_nearest_Si_site_A": 0.15, "Bader_charge_e": 0.61}, "emptiest_Si_site_before_it_was_emptied": {"height_A": 1.96, "neighbours_A": {"Ni": [2.22, 2.24, 2.3, 2.34, 2.38, 2.52], "Si": [2.61, 2.69]}, "next_atom_beyond_those_A": 3.15, "Voronoi_volume_A3": 12.2}, "nearest_atom_to_that_site_now_A": 2.14, "Sn_to_that_A": 2.56, "over_the_lowest_form_eV": {"r²SCAN": 0.07}}, {"form": "C", "Sn": {"height_A": 2.01, "neighbours_A": {"Ni": [2.39, 2.45, 2.46, 2.51, 2.52, 2.6], "Si": [2.71]}, "next_atom_beyond_those_A": 3.03, "Voronoi_volume_A3": 15.1, "from_the_nearest_Si_site_A": 0.7, "Bader_charge_e": 0.6}, "emptiest_Si_site_before_it_was_emptied": {"height_A": 3.84, "neighbours_A": {"Ni": [2.26, 2.29, 2.31, 2.36, 2.38, 2.38], "Si": [2.65, 2.69]}, "next_atom_beyond_those_A": 3.14, "Voronoi_volume_A3": 12.4}, "nearest_atom_to_that_site_now_A": 1.84, "Sn_to_that_A": 3.1, "over_the_lowest_form_eV": {"r²SCAN": 0.07}}, {"form": "D", "Sn": {"height_A": 1.08, "neighbours_A": {"Ni": [2.44, 2.45, 2.48, 2.52, 2.58, 2.61], "Si": [2.73, 2.76]}, "next_atom_beyond_those_A": 3.15, "Voronoi_volume_A3": 14.9, "from_the_nearest_Si_site_A": 0.22, "Bader_charge_e": 0.57}, "emptiest_Si_site_before_it_was_emptied": {"height_A": 1.96, "neighbours_A": {"Ni": [2.22, 2.24, 2.3, 2.34, 2.38, 2.52], "Si": [2.61, 2.69]}, "next_atom_beyond_those_A": 3.15, "Voronoi_volume_A3": 12.2}, "nearest_atom_to_that_site_now_A": 2.14, "Sn_to_that_A": 3.01, "over_the_lowest_form_eV": {"r²SCAN": 0.11}}, {"form": "E", "Sn": {"height_A": 1.0, "neighbours_A": {"Ni": [2.42, 2.46, 2.47, 2.52, 2.53, 2.59], "Si": [2.79, 2.79]}, "next_atom_beyond_those_A": 3.11, "Voronoi_volume_A3": 14.6, "from_the_nearest_Si_site_A": 0.1, "Bader_charge_e": 0.57}, "emptiest_Si_site_before_it_was_emptied": {"height_A": 0.95, "neighbours_A": {"Ni": [2.31, 2.32, 2.33, 2.34, 2.36, 2.38], "Si": [2.59, 2.61]}, "next_atom_beyond_those_A": 3.15, "Voronoi_volume_A3": 12.4}, "nearest_atom_to_that_site_now_A": 2.26, "Sn_to_that_A": 3.29, "over_the_lowest_form_eV": {"r²SCAN": 0.55}}, {"form": "F", "Sn": {"height_A": 1.02, "neighbours_A": {"Ni": [2.45, 2.48, 2.48, 2.5, 2.5, 2.56], "Si": [2.76, 2.8]}, "next_atom_beyond_those_A": 3.18, "Voronoi_volume_A3": 14.9, "from_the_nearest_Si_site_A": 0.27, "Bader_charge_e": 0.59}, "emptiest_Si_site_before_it_was_emptied": {"height_A": 0.95, "neighbours_A": {"Ni": [2.31, 2.32, 2.33, 2.34, 2.36, 2.38], "Si": [2.59, 2.61]}, "next_atom_beyond_those_A": 3.15, "Voronoi_volume_A3": 12.4}, "nearest_atom_to_that_site_now_A": 2.31, "Sn_to_that_A": 3.12, "over_the_lowest_form_eV": {"r²SCAN": 0.62}}, {"form": "G", "Sn": {"height_A": 1.01, "neighbours_A": {"Ni": [2.45, 2.5, 2.5, 2.5, 2.55, 2.59], "Si": [2.76, 2.8]}, "next_atom_beyond_those_A": 3.15, "Voronoi_volume_A3": 15.1, "from_the_nearest_Si_site_A": 0.17, "Bader_charge_e": 0.62}, "emptiest_Si_site_before_it_was_emptied": {"height_A": 0.95, "neighbours_A": {"Ni": [2.31, 2.32, 2.33, 2.34, 2.36, 2.38], "Si": [2.59, 2.61]}, "next_atom_beyond_those_A": 3.15, "Voronoi_volume_A3": 12.4}, "nearest_atom_to_that_site_now_A": 1.79, "Sn_to_that_A": 4.44, "host_atoms_well_off_their_sites": 1, "over_the_lowest_form_eV": {"r²SCAN": 1.35}}], "main_hops": [{"hop": 1, "between_forms": ["E", "F"], "atoms_that_move_A": [["Sn", 3.06]], "Sn_at_the_top": {"height_A": 1.21, "neighbours_A": {"Ni": [2.35, 2.4, 2.46, 2.54, 2.78], "Si": [2.76, 2.79, 2.83]}, "next_atom_beyond_those_A": 3.15, "Voronoi_volume_A3": 16.2, "Bader_charge_e": 0.57}, "top_over_its_two_ends_eV": {"r²SCAN": [0.75, 0.68]}, "top_over_the_lowest_form_eV": {"r²SCAN": 1.3}}, {"hop": 2, "between_forms": ["one that isn't listed", "one that isn't listed"], "atoms_that_move_A": [["Si", 2.56]], "Si_at_the_top": {"height_A": 3.33, "neighbours_A": {"Ni": [2.13, 2.15]}, "next_atom_beyond_those_A": 2.49, "Voronoi_volume_A3": 14.4, "Bader_charge_e": 0.62}, "top_over_the_lowest_form_eV": {"r²SCAN": 1.38}}, {"hop": 3, "between_forms": ["E", "one that isn't listed"], "atoms_that_move_A": [["Si", 2.34]], "Si_at_the_top": {"height_A": 0.37, "neighbours_A": {"Ni": [2.12, 2.15]}, "next_atom_beyond_those_A": 2.46, "Voronoi_volume_A3": 14.3, "Bader_charge_e": 0.63}, "top_over_the_lowest_form_eV": {"r²SCAN": 1.39}}, {"hop": 4, "between_forms": ["A", "one that isn't listed"], "atoms_that_move_A": [["Si", 3.18]], "Si_at_the_top": {"height_A": 1.32, "neighbours_A": {"Ni": [2.19, 2.21, 2.22, 2.45, 2.45, 2.73], "Si": [2.34, 2.46]}, "next_atom_beyond_those_A": 3.07, "Voronoi_volume_A3": 12.8, "Bader_charge_e": 0.45}, "top_over_the_lowest_form_eV": {"r²SCAN": 1.45}}, {"hop": 5, "between_forms": ["D", "G"], "atoms_that_move_A": [["Si", 1.78]], "Si_at_the_top": {"height_A": 0.26, "neighbours_A": {"Ni": [2.14, 2.18, 2.2, 2.27], "Si": [2.27]}, "next_atom_beyond_those_A": 2.6, "Voronoi_volume_A3": 12.5, "Bader_charge_e": 0.46}, "top_over_its_two_ends_eV": {"r²SCAN": [1.37, 0.13]}, "top_over_the_lowest_form_eV": {"r²SCAN": 1.48}}], "lowest_route_along_[100]": {"hops_in_a_repeat": 42, "repeat_A": {"[100]": 5.11, "[01-1]": 6.5}, "highest_hop": 5, "migration_barrier_eV": {"r²SCAN": 1.48, "PBEsol": 1.58, "RPBE": 1.36}}, "lowest_route_along_[01-1]": {"hops_in_a_repeat": 42, "repeat_A": {"[100]": 5.11, "[01-1]": 6.5}, "highest_hop": 5, "migration_barrier_eV": {"r²SCAN": 1.48, "PBEsol": 1.58, "RPBE": 1.36}}}], "result": {"in the perfect crystal": {"migration_barrier_eV": {"r²SCAN": 1.47, "PBEsol": 1.53, "RPBE": 1.35}}, "along [100]": {"migration_barrier_eV": {"r²SCAN": 1.48, "PBEsol": 1.58, "RPBE": 1.36}}, "along [01-1]": {"migration_barrier_eV": {"r²SCAN": 1.48, "PBEsol": 1.58, "RPBE": 1.36}}, "segregation_energy_eV_negative_if_bound": {"r²SCAN": -0.21, "PBEsol": -0.2, "RPBE": -0.2}, "easiest_top_over_the_lowest_state_in_the_perfect_crystal_eV": {"r²SCAN": 1.27, "PBEsol": 1.38, "RPBE": 1.16}, "easiest_direction_less_the_perfect_crystal_eV": {"r²SCAN": 0.01, "PBEsol": 0.06, "RPBE": 0.0}, "agreement": "In PBEsol the migration barrier is higher along the boundary. In r²SCAN and RPBE the difference is within 0.05 eV of zero. They span 0.06 eV, or 100% of the largest.", "with_the_segregation_energy_counted": {"about": "That difference plus the segregation energy is the change in the activation energy of the flux that this defect carries, while it's dilute and in equilibrium with the perfect crystal. A strongly bound one soon fills its sites, and then gains less. Another defect may carry more.", "easiest_direction_less_the_perfect_crystal_eV": {"r²SCAN": -0.2, "PBEsol": -0.14, "RPBE": -0.19}, "agreement": "The methods agree on the sign. In r²SCAN, PBEsol and RPBE that flux has a lower activation energy along the boundary. They span 0.06 eV, or 30% of the largest."}, "log10_rates": {"about": "The common logarithm of (kT/h) exp(−E/kT), per second, with that migration barrier as E. The prefactor is assumed, and entropies and correlation are left out, so it may be off by a few powers of ten. It's for a defect that is already there.", "at_100_C": {"easiest direction": {"r²SCAN": -7.1, "PBEsol": -8.4, "RPBE": -5.5, "spread": 2.9}, "perfect crystal": {"r²SCAN": -7.0, "PBEsol": -7.8, "RPBE": -5.3, "spread": 2.5}}, "at_400_C": {"easiest direction": {"r²SCAN": 2.1, "PBEsol": 1.3, "RPBE": 3.0, "spread": 1.7}, "perfect crystal": {"r²SCAN": 2.1, "PBEsol": 1.7, "RPBE": 3.0, "spread": 1.3}}}}, "structures": {"of": "Sn in place of Si, with one Si vacancy, at the boundary, relaxed in r²SCAN", "cell_A": [[5.111, 6.4961, 0.0], [-5.111, 6.4961, 0.0], [0.0, 0.0, 28.746]], "boundary_at_z_A": 14.37, "symbols": "Ni Ni Ni Ni Ni Ni Ni Ni Si Si Si Si Si Si Si Si Si Si Si Si Si Si Si Si Ni Ni Ni Ni Ni Ni Ni Ni Ni Ni Ni Ni Ni Ni Ni Ni Ni Ni Ni Ni Ni Ni Ni Ni Ni Ni Ni Ni Ni Ni Ni Ni Ni Ni Ni Ni Ni Ni Ni Ni Ni Ni Ni Ni Ni Ni Ni Ni Ni Ni Ni Ni Ni Ni Ni Ni Ni Ni Ni Ni Ni Ni Ni Ni Ni Ni Ni Ni Ni Ni Ni Ni Si Si Si Si Si Si Si Si Si Si Si Si Si Si Si Si Si Si Si Si Si Si Si Si Si Si Si Si Si Si Si Si Si Si Si Si Si Si Si Si Si Si Si Si Si Si Si Si Si Si Si Si Si Si Si Si Si Si Si Si Si Si Sn", "lowest_form_A": [[1.28, 5.98, 0.0], [3.83, 2.73, 0.0], [3.83, 5.33, 0.0], [1.28, 2.09, 0.0], [1.28, 12.48, 0.0], [3.83, 9.23, 0.0], [3.83, 11.83, 0.0], [1.28, 8.58, 0.0], [4.71, 0.76, 0.95], [0.4, 4.01, 0.95], [2.26, 5.54, 1.96], [2.85, 2.29, 1.96], [4.82, 2.29, 26.79], [0.29, 5.54, 26.79], [2.96, 0.76, 27.8], [2.15, 4.01, 27.8], [4.71, 7.26, 0.95], [0.4, 10.51, 0.95], [2.26, 12.04, 1.96], [2.85, 8.79, 1.96], [4.82, 8.79, 26.79], [0.29, 12.04, 26.79], [2.96, 7.26, 27.8], [2.15, 10.51, 27.8], [1.22, 0.97, 2.68], [3.9, 4.22, 2.68], [3.8, 0.42, 3.07], [1.32, 3.67, 3.07], [3.88, 5.96, 5.59], [1.25, 2.72, 5.59], [3.79, 2.15, 5.94], [1.32, 5.39, 5.94], [1.25, 4.43, 8.48], [3.87, 1.17, 8.48], [1.35, 0.59, 8.77], [3.81, 3.83, 8.81], [1.25, 6.13, 11.06], [3.88, 2.81, 11.29], [3.83, 5.51, 11.48], [1.38, 2.24, 11.72], [3.83, 0.43, 14.32], [1.22, 3.58, 14.45], [1.27, 1.07, 14.32], [3.86, 4.28, 14.57], [3.88, 5.46, 17.05], [1.21, 2.2, 17.07], [1.29, 6.0, 17.45], [3.78, 2.75, 17.44], [1.23, 0.5, 19.98], [3.85, 3.75, 19.97], [1.31, 4.33, 20.31], [3.78, 1.09, 20.3], [3.86, 2.08, 22.82], [1.23, 5.33, 22.82], [3.79, 5.92, 23.16], [1.31, 2.67, 23.16], [3.87, 0.41, 25.68], [1.24, 3.66, 25.68], [1.33, 0.96, 26.06], [3.77, 4.21, 26.06], [1.22, 7.46, 2.69], [3.9, 10.71, 2.68], [3.8, 6.92, 3.07], [1.32, 10.17, 3.07], [3.88, 12.46, 5.59], [1.24, 9.22, 5.57], [3.8, 8.64, 5.93], [1.33, 11.88, 5.93], [1.27, 10.91, 8.47], [3.9, 7.69, 8.41], [1.31, 7.08, 8.72], [3.82, 10.3, 8.79], [1.23, 12.54, 11.29], [3.9, 9.29, 11.31], [3.81, 12.04, 11.7], [1.35, 8.79, 11.71], [3.86, 6.97, 14.4], [1.26, 10.2, 14.36], [1.28, 7.65, 14.49], [3.75, 10.83, 14.53], [3.86, 11.94, 17.1], [1.2, 8.69, 17.1], [1.31, 12.5, 17.46], [3.77, 9.25, 17.48], [1.23, 6.99, 19.97], [3.86, 10.24, 19.98], [1.3, 10.83, 20.31], [3.78, 7.58, 20.29], [3.86, 8.58, 22.82], [1.23, 11.83, 22.82], [3.79, 12.41, 23.16], [1.31, 9.16, 23.16], [3.87, 6.91, 25.68], [1.24, 10.15, 25.68], [1.34, 7.46, 26.06], [3.77, 10.7, 26.06], [0.35, 5.6, 3.85], [4.76, 2.35, 3.84], [2.93, 4.02, 4.79], [2.2, 0.77, 4.79], [4.76, 4.08, 6.73], [0.38, 0.84, 6.7], [2.93, 5.72, 7.67], [2.2, 2.49, 7.69], [4.79, 5.8, 9.49], [0.38, 2.52, 9.65], [2.15, 4.11, 10.58], [2.89, 0.88, 10.57], [4.88, 0.91, 12.39], [2.96, 2.44, 13.43], [0.33, 5.63, 15.35], [4.71, 2.36, 15.34], [2.82, 0.86, 16.29], [2.23, 4.13, 16.34], [4.74, 0.82, 18.22], [0.33, 4.07, 18.23], [2.18, 2.44, 19.16], [2.91, 5.69, 19.16], [0.35, 2.39, 21.08], [4.73, 5.64, 21.08], [2.18, 0.78, 22.05], [2.91, 4.03, 22.05], [0.36, 0.72, 23.96], [4.74, 3.97, 23.96], [2.9, 2.34, 24.91], [2.21, 5.58, 24.91], [0.35, 12.1, 3.85], [4.77, 8.85, 3.85], [2.93, 10.51, 4.79], [2.2, 7.27, 4.79], [4.77, 10.58, 6.72], [0.35, 7.34, 6.68], [2.94, 12.21, 7.68], [2.19, 8.96, 7.66], [4.72, 12.25, 9.58], [0.4, 9.02, 9.6], [2.27, 10.64, 10.57], [2.92, 7.45, 10.47], [0.24, 10.68, 12.43], [4.82, 7.43, 12.4], [2.18, 12.14, 13.39], [3.0, 8.97, 13.43], [0.42, 12.18, 15.32], [4.68, 8.89, 15.36], [2.82, 7.37, 16.34], [2.23, 10.61, 16.36], [4.76, 7.32, 18.22], [0.32, 10.57, 18.23], [2.17, 8.94, 19.19], [2.9, 12.19, 19.19], [0.35, 8.88, 21.08], [4.74, 12.14, 21.08], [2.19, 7.27, 22.04], [2.91, 10.52, 22.05], [0.36, 7.22, 23.96], [4.74, 10.46, 23.96], [2.9, 8.83, 24.9], [2.21, 12.08, 24.91], [2.07, 5.58, 13.27]], "top_of_the_easiest_route_A": [[1.28, 5.98, 0.0], [3.83, 2.73, 0.0], [3.83, 5.33, 0.0], [1.28, 2.09, 0.0], [1.28, 12.48, 0.0], [3.83, 9.23, 0.0], [3.83, 11.83, 0.0], [1.28, 8.58, 0.0], [4.71, 0.76, 0.95], [0.4, 4.01, 0.95], [2.26, 5.54, 1.96], [2.85, 2.29, 1.96], [4.82, 2.29, 26.79], [0.29, 5.54, 26.79], [2.96, 0.76, 27.8], [2.15, 4.01, 27.8], [4.71, 7.26, 0.95], [0.4, 10.51, 0.95], [2.26, 12.04, 1.96], [2.85, 8.79, 1.96], [4.82, 8.79, 26.79], [0.29, 12.04, 26.79], [2.96, 7.26, 27.8], [2.15, 10.51, 27.8], [1.22, 0.96, 2.68], [3.89, 4.21, 2.68], [3.79, 0.41, 3.07], [1.31, 3.66, 3.07], [3.86, 5.92, 5.58], [1.23, 2.67, 5.58], [3.78, 2.09, 5.91], [1.3, 5.33, 5.92], [1.21, 4.35, 8.45], [3.85, 1.08, 8.41], [1.33, 0.52, 8.77], [3.81, 3.74, 8.77], [1.16, 5.92, 11.1], [3.82, 2.77, 11.34], [3.83, 5.41, 11.43], [1.29, 2.16, 11.59], [3.82, 0.4, 14.3], [1.22, 3.71, 14.45], [1.28, 1.08, 14.46], [3.86, 4.29, 14.68], [3.94, 5.51, 17.09], [1.27, 2.28, 17.07], [1.31, 6.1, 17.45], [3.77, 2.84, 17.43], [1.27, 0.57, 19.98], [3.89, 3.83, 19.99], [1.34, 4.4, 20.32], [3.81, 1.16, 20.3], [3.89, 2.13, 22.83], [1.25, 5.38, 22.83], [3.81, 5.96, 23.16], [1.33, 2.71, 23.17], [3.88, 0.42, 25.68], [1.24, 3.67, 25.68], [1.34, 0.97, 26.06], [3.78, 4.22, 26.06], [1.22, 7.46, 2.68], [3.89, 10.7, 2.69], [3.79, 6.91, 3.07], [1.31, 10.15, 3.07], [3.85, 12.42, 5.59], [1.23, 9.17, 5.58], [3.78, 8.59, 5.92], [1.3, 11.83, 5.92], [1.23, 10.8, 8.48], [3.84, 7.61, 8.41], [1.26, 7.0, 8.75], [3.75, 10.22, 8.76], [1.24, 12.5, 11.24], [3.86, 9.18, 11.3], [3.71, 11.92, 11.66], [1.3, 8.7, 11.83], [3.96, 7.04, 14.53], [1.36, 10.26, 14.33], [1.44, 7.66, 14.69], [3.85, 10.86, 14.31], [3.89, 12.0, 17.12], [1.25, 8.75, 17.15], [1.38, 12.57, 17.46], [3.84, 9.33, 17.53], [1.26, 7.07, 19.96], [3.9, 10.31, 19.99], [1.33, 10.91, 20.29], [3.82, 7.65, 20.31], [3.89, 8.62, 22.82], [1.25, 11.87, 22.82], [3.81, 12.45, 23.17], [1.32, 9.2, 23.16], [3.88, 6.92, 25.68], [1.24, 10.16, 25.68], [1.34, 7.46, 26.07], [3.78, 10.71, 26.06], [0.34, 5.59, 3.84], [4.76, 2.34, 3.83], [2.92, 3.98, 4.78], [2.18, 0.73, 4.78], [4.74, 4.03, 6.7], [0.35, 0.79, 6.7], [2.9, 5.64, 7.65], [2.19, 2.42, 7.66], [4.75, 5.73, 9.45], [0.33, 2.45, 9.53], [2.19, 4.03, 10.5], [2.97, 0.82, 10.57], [0.22, 4.1, 12.39], [2.72, 2.45, 13.37], [0.34, 5.71, 15.38], [4.85, 2.33, 14.12], [2.94, 0.96, 16.28], [2.25, 4.22, 16.37], [4.75, 0.94, 18.18], [0.38, 4.16, 18.24], [2.24, 2.52, 19.16], [2.94, 5.76, 19.17], [0.39, 2.46, 21.08], [4.77, 5.71, 21.09], [2.22, 0.82, 22.06], [2.93, 4.08, 22.06], [0.38, 0.76, 23.96], [4.75, 4.01, 23.96], [2.91, 2.35, 24.91], [2.22, 5.6, 24.91], [0.34, 12.08, 3.84], [4.76, 8.83, 3.84], [2.91, 10.47, 4.79], [2.18, 7.22, 4.79], [4.74, 10.52, 6.69], [0.34, 7.28, 6.68], [2.89, 12.12, 7.66], [2.14, 8.87, 7.67], [4.65, 12.19, 9.56], [0.32, 8.87, 9.7], [2.2, 10.51, 10.56], [2.82, 7.31, 10.5], [0.29, 10.66, 12.36], [4.81, 7.28, 12.42], [2.15, 12.21, 13.36], [3.02, 8.89, 13.46], [0.46, 12.14, 15.38], [4.72, 9.0, 15.41], [2.93, 7.46, 16.47], [2.31, 10.63, 16.34], [4.83, 7.38, 18.24], [0.36, 10.62, 18.2], [2.21, 9.02, 19.2], [2.95, 12.27, 19.2], [0.38, 8.96, 21.08], [4.77, 12.2, 21.09], [2.2, 7.32, 22.04], [2.93, 10.57, 22.05], [0.38, 7.26, 23.96], [4.75, 10.5, 23.96], [2.91, 8.84, 24.9], [2.21, 12.09, 24.91], [2.23, 5.77, 13.32]]}, "run_times": ["search for forms and paths on the learned potential PET-MAD (159 atoms): 7,390 s on 16 vCPUs (AMD EPYC).", "r²SCAN relaxations of forms, paths and saddles in the DFT code, 20 runs (159 atoms): 17 to 176 s each on one H100.", "force constants on the learned potential PET-MAD, from which DFT's optimiser starts, 15 runs (159 atoms): 48 to 233 s each on 8 vCPUs (AMD EPYC, Intel Xeon).", "search for forms and paths on the learned potential PET-MAD, 14 runs (95 to 159 atoms): 3 to 489 s each on 8 vCPUs (AMD EPYC, Intel Xeon).", "r²SCAN single point, with a search for lower electronic states, in the DFT code, 12 runs (159 atoms): 44 to 52 s each on one H100.", "PBEsol stresses of the perfect crystal, for its lattice, in the DFT code (8 atoms): 54 s on 16 vCPUs (AMD EPYC).", "PBEsol single point, with a search for lower electronic states, in the DFT code, 3 runs (159 atoms): 22 to 27 s each on one H100.", "RPBE stresses of the perfect crystal, for its lattice, in the DFT code (8 atoms): 49 s on 16 vCPUs (AMD EPYC).", "RPBE single point, with a search for lower electronic states, in the DFT code, 4 runs (159 to 160 atoms): 20 to 28 s each on one H100.", "r²SCAN single point, with a search for lower electronic states, in the DFT code (160 atoms): 42 s on one H200.", "PBEsol single point, with a search for lower electronic states, in the DFT code (160 atoms): 29 s on one H200.", "r²SCAN relaxations of forms, paths and saddles in the DFT code, 10 runs (95 atoms): 70 to 795 s each on 8 vCPUs (AMD EPYC 9755).", "r²SCAN single point, with a search for lower electronic states, in the DFT code, 5 runs (95 to 96 atoms): 413 to 698 s each on 8 vCPUs (AMD EPYC, AMD EPYC 9755).", "PBEsol single point, with a search for lower electronic states, in the DFT code, 3 runs (95 to 96 atoms): 172 to 346 s each on 8 vCPUs (AMD EPYC, AMD EPYC 9755).", "RPBE single point, with a search for lower electronic states, in the DFT code, 3 runs (95 to 96 atoms): 156 to 373 s each on 8 vCPUs (AMD EPYC, AMD EPYC 9755)."]}